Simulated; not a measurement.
{"formula": "Ta2WAu", "space_group": "Cmmm", "property": "optical response and colour of a metal", "method": {"name": "r²SCAN", "program": "dft", "known_error": "In our tests on 21 metals, its reflectance near 633 nm missed the measured one by 4 percentage points in the median, but by 19 to 28 in copper, TiN and AuAl₂, and in an earlier test by 38 in VN."}, "notes": ["The spectrum is that of independent particles, without local fields or spin–orbit coupling. The free electrons' damping isn't calculated, but taken as 0.1 eV. The transitions between bands are smeared by 0.1 eV, and their lifetimes, which would smooth peaks and dips, are left out.", "A reflectance is a flat surface's at normal incidence, and the colour is that of its mirror reflection in daylight. They and ε are means over polarisations. The film is free-standing and has that mean ε, and the sunlight is AM1.5G. The sphere is far smaller than the wavelength, and a value for a range is a mean over photon energy.", "r²SCAN puts the filled d bands of Au too high, so any transitions from them begin too low, in a true metal by some tenths of an eV.", "The lowest plasmon is taken as the first energy at which ε₁ rises through zero with an ε₂ under 2, or under 5 if that zero is sharp. The strongest peak of energy loss can lie far higher. Over 8 eV ε₁ often grazes zero, so the plasmon can be many eV wide, and another zero could have counted. Its energy hasn't been tested against measurement."], "values": {"unscreened_plasma_energy_of_free_electrons_eV": 5.48, "least_unscreened_plasma_energy_over_polarisations_eV": 3.95, "polarisation_of_plasmon_and_onset": "along b", "lowest_plasmon_eV": 15.58, "interband_onset_eV": null, "reflectance_percent": {"450 nm": 53, "550 nm": 59, "633 nm": 59, "650 nm": 60}, "permittivity_at_633_nm": {"ε1": -2.2, "ε2": 24}, "interband_ε2": {"0.5 eV": 57, "0.75 eV": 49, "1 eV": 51, "1.25 eV": 37, "1.5 eV": 29, "2 eV": 24, "3 eV": 17, "5 eV": 14}, "plasmonic_quality_−ε1/ε2_at_633_nm": 0.09, "colour_CIELAB": {"L*": 81, "a*": -1, "b*": 5, "C*": 5}, "sunlight_absorbed_by_an_opaque_piece_percent": 37, "daylight_through_a_10_nm_film_percent": 19, "width_of_hyperbolic_range_eV": 0.0, "absorption_of_a_small_sphere_in_water_um2_per_um3": {"400 to 700 nm": 13, "700 to 1350 nm": 3.9}, "mean_interband_ε2_from_800_to_2500_nm": 44}, "structure": {"cell": {"a": 3.329, "b": 4.486, "c": 9.16}, "sites": [["Ta", "4k", 0, 0, 0.2459], ["W", "2b", 0.5, 0, 0], ["Au", "2c", 0.5, 0, 0.5]], "relaxed_in": "r²SCAN", "starting_structure": "a calculated one from the Alexandria database"}, "ground_state": {"method": "r²SCAN", "program": "dft", "energy_above_hull_meV_per_atom": 95, "magnetic_order": "none"}, "notes_on_the_results": {"notes": ["The free electrons' plasma energy is 5.48 eV (6.0 along a, 6.2 along b and 4.0 along c). The plasmon is given for light polarised along b, where the crystal conducts best. That polarisation's ε₁ first rises through zero at 3.73 eV, but with an ε₂ of 14 that is too damped to count as a plasmon. The lowest zero that is sharp, or has little loss, is the plasmon at 15.58 eV.", "For light polarised along b, the ε₂ of the transitions between bands is already over 1 at 0.3 eV, the lowest energy that is looked at, so no onset is given. A clear window, in which it stays under 1 just above the plasmon, is looked for only where the plasmon lies under 5 eV.", "At 633 nm, by axis, ε is −5.0 + 22i along a, −7.6 + 24i along b and 6.0 + 27i along c. Depending on the polarisation, it reflects 60% along a, 63% along b and 55% along c, a contrast of 8 points.", "The absorption of a small sphere of it in water has no strong, clear peak between 0.5 and 5 eV, but rises to 36 μm² per μm³ by 5 eV. The sphere's plasmon needs ε₁ near −3.5 and a small ε₂.", "From 0.69 eV to 2.30 eV, ε₁ is negative for one polarisation and positive for another, and that is the widest of several such stretches. But to count as hyperbolic it has to be larger in size than ε₂ in both, and no such range is 0.05 eV wide. Within that stretch it comes nearest at 1.72 eV, where ε is −5.3 + 23i along a, −13 + 27i along b and 7.4 + 28i along c."]}, "run_times": {"this_property": ["r²SCAN single point with independent-particle optics (4 atoms, 1,024 k-points, 67 bands, k·p interpolation between the k-points): 1.8 min on 4 vCPUs (AMD EPYC)."]}}